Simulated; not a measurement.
{"formula": "Hf8NiIr3", "space_group": "C222", "property": "plasma frequency and Fermi velocity", "method": {"name": "r²SCAN", "program": "The DFT code and BoltzTraP2 26.3.1", "known_error": "In our tests on 28 metals, its plasma frequencies missed the measured ones by 13% in the median and were mostly too high, most of all in the magnets Fe and FeSn, at 1.7 and 2.6 times the measured."}, "notes": ["BoltzTraP2 interpolated the bands from 1056 irreducible k-points. The sums over the Fermi surface are at 300 K, without spin–orbit coupling. The plasma frequency is Drude's, unscreened. All electrons are taken to have one mean free path λ, which isn't calculated. Correlations that make electrons heavier are left out."], "values": {"plasma_frequency_eV": 2.47, "rms_fermi_velocity_1e5_m_per_s": 2.16, "resistivity_times_mean_free_path_1e-16_ohm_m2": 20.1, "lowest_plasma_frequency_eV": 2.44, "highest_plasma_frequency_eV": 2.53, "resistivity_times_mean_free_path_along_best_axis_1e-16_ohm_m2": 18.4, "resistivity_times_mean_free_path_along_worst_axis_1e-16_ohm_m2": 21.5}, "structure": {"cell": {"a": 5.63, "b": 9.129, "c": 9.04}, "sites": [["Hf", "4k", 0.25, 0.25, 0.0744], ["Hf", "4k", 0.25, 0.25, 0.4228], ["Hf", "8l", 0.2465, 0.0782, 0.7517], ["Ni", "2a", 0, 0, 0], ["Ir", "2b", 0, 0.5, 0], ["Ir", "2c", 0.5, 0, 0.5], ["Ir", "2d", 0, 0, 0.5]], "relaxed_in": "r²SCAN", "starting_structure": "a calculated one, made by putting other elements into a structure from the Materials Project or the Crystallography Open Database and relaxing it with the learned potential PET-OMat"}, "ground_state": {"method": "r²SCAN", "program": "dft", "energy_above_hull_meV_per_atom": 57, "magnetic_order": "none"}, "notes_on_the_results": {"notes": ["The plasma frequency is 2.53 eV along b, 2.44 along a and 2.44 along c, with a root mean square of 2.47. On their own k-mesh, these sums have 0.97 states per eV and atom at the Fermi level.", "The resistivity times λ is 18.4 × 10⁻¹⁶ Ω m² along b, 20.6 along c and 21.5 along a, with a harmonic mean of 20.1."]}, "run_times": {"this_property": ["r²SCAN single point with band energies, 7 runs (12 atoms, 180 k-points): from 13 s (bands at 72 k-points) to 3.9 min (bands at 1,056 k-points) on 16 vCPUs, summing to 9.1 min.", "BoltzTraP2, band interpolation and Boltzmann transport, 4 runs (12 atoms): from 4 s (11 bands, 72 irreducible k-points) to 8 s (12 bands, 1,056 irreducible k-points) on 4 vCPUs (AMD EPYC), summing to 21 s.", "Together these used 2.4 vCPU-hours."]}}